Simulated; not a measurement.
{"formula": "YbCu4In", "space_group": "F-43m", "property": "electric field gradients and quadrupole couplings", "method": {"name": "r²SCAN", "program": "dft", "known_error": "In our tests on 74 crystals, 83 quadrupole couplings of various elements lay typically 10% from the measured ones, and within 25% four times in five, though small ones can be far off."}, "notes": ["The gradients are for atoms at rest. Vzz is the tensor's principal value of largest size. A coupling is the size of eQVzz/h, for the isotope's tabulated quadrupole moment Q (Stone, IAEA, INDC(NDS)-0833, 2021).", "Spin–orbit coupling is left out, which can move the gradients at and beside Yb and In. In our tests it moved some heavy elements' by next to nothing, and Bi's in Bi₂Se₃ by over half.", "The remaining notes are on the crystal's structure and ground state.", "r²SCAN binds trivalent Yb too weakly, by about 0.6 eV for each Yb atom beyond its usual error, and divalent YbCl₂ by 0.4, in our tests against measurement. It also puts Yb's filled 4f levels too high, which narrows the gap of a compound of divalent Yb or closes it."], "caution": "The crystal's structure or ground state is in some doubt; see the notes after the results.", "values": {"sites": {"Yb": {"Vzz_1e21_V_per_m2": 0.0}, "Cu": {"Vzz_1e21_V_per_m2": -4.84, "asymmetry": 0.0, "Vzz_axis": "along ⟨111⟩", "isotope": "63Cu", "quadrupole_coupling_size_MHz": 25.7, "highest_NQR_line_MHz": 12.9}, "In": {"Vzz_1e21_V_per_m2": 0.0}}}, "structure": {"cell": {"a": 7.155}, "sites": [["Yb", "4a", 0, 0, 0], ["Cu", "16e", 0.6245, 0.6245, 0.6245], ["In", "4c", 0.25, 0.25, 0.25]], "relaxed_in": "r²SCAN", "starting_structure": "a measured one from the Crystallography Open Database"}, "ground_state": {"method": "r²SCAN", "program": "dft", "energy_above_hull_meV_per_atom": 0, "magnetic_order": "none"}, "notes_on_the_results": {"notes": ["Among the atoms of Cu, Vzz lies along 4 different directions.", "By Löwdin's projections, Cu's d orbitals hold 9.76 electrons, and dxy + dx²−y² − (dxz + dyz)/2 − dz² is −0.01, with z along the axis of Vzz. These counts move charge from anions to cations, so they compare only between sites with like neighbours, and to about 0.03 electron. A positive imbalance makes Vzz more positive, but uneven p orbitals, which aren't counted, often outweigh it.", "The remaining notes are on the crystal's structure and ground state.", "Spin–orbit coupling takes the ground state's density of states at the Fermi level from 0.65 to 0.91 per eV per atom. So large a change may come from a sharp peak, and is then unreliable."]}, "run_times": {"this_property": ["r²SCAN single point with electric field gradients, 2 runs (6 atoms): 25 s (13×13×13 k-mesh) and 40 s (16×16×16 k-mesh) on 4 vCPUs (AMD EPYC).", "r²SCAN single point (6 atoms, 1,024 k-points): 21 s on 4 vCPUs (AMD EPYC).", "Together these used 5.7 vCPU-minutes."]}}